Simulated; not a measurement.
{"formula": "K2NaScO3", "space_group": "Cmme", "property": "spin–orbit splittings at the band edges", "method": {"name": "r²SCAN with spin–orbit coupling", "program": "dft", "known_error": "In our tests on 11 semiconductors with no atom heavier than tellurium, r²SCAN's split-off energies were typically 5% under the measured ones (in Carrier and Wei, arXiv:cond-mat/0403409), while its gaps are usually too narrow, and its spin splittings have had only one test against measurement (Sakano et al., arXiv:1205.3005)."}, "notes": ["The bands, and so the gap, were made self-consistent with spin–orbit coupling, with no atom moved.", "The crystal has an inversion, which with time reversal keeps every level twofold, so no band's spins are split.", "Coordinates of k are in the reciprocal axes of the conventional cell.", "The remaining notes are on the crystal's structure and ground state.", "The gap in r²SCAN is typically 20 to 30% too narrow, by our tests."], "structure": {"cell": {"a": 6.497, "b": 11.179, "c": 6.861}, "sites": [["K", "4a", 0.25, 0, 0], ["K", "4g", 0, 0.25, 0.3428], ["Na", "4b", 0.25, 0, 0.5], ["Sc", "4g", 0, 0.25, 0.8301], ["O", "4e", 0.25, 0.25, 0], ["O", "8m", 0, 0.1026, 0.6796]], "relaxed_in": "r²SCAN", "starting_structure": "a calculated one, made by putting other elements into a structure from the Materials Project or the Crystallography Open Database and relaxing it with the learned potential PET-OMat"}, "values": {"r²SCAN_gap_without_the_coupling_eV": 3.4, "r²SCAN_gap_with_the_coupling_eV": 3.4, "valence_top_at": "near k = (0.28, 1, 0)", "conduction_bottom_at": "Γ", "valence_spin_splitting_meV": 0, "valence_spin_splitting_coefficient_α_eV_Å": 0, "conduction_spin_splitting_meV": 0, "conduction_spin_splitting_coefficient_α_eV_Å": 0}, "ground_state": {"method": "r²SCAN", "program": "dft", "energy_above_hull_meV_per_atom": 25, "magnetic_order": "none"}, "notes_on_the_results": {"notes": ["Without the coupling, neither edge is a threefold level that lies clear of the other bands, so no split-off energy is given."]}, "run_times": {"this_property": ["r²SCAN+SOC single point with band energies (14 atoms, 36 k-points, with a search for the band edges over many further k-points): 15 s on 16 vCPUs (Intel Xeon)."]}}